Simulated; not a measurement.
{"formula": "BaCu2HfS4", "space_group": "I222", "property": "electronic permittivity and Born charges", "method": {"name": "HSE06 perturbation theory, with the ions held, on the structure from r²SCAN", "program": "dft", "known_error": "In our tests of HSE06 on 19 crystals without moments, the electronic permittivity was typically 2% from the measured one, and at worst 35% too low."}, "notes": ["The indices and the reflectance, at normal incidence, hold well below the gap and above the vibrations, and the polarisability is by Clausius and Mossotti's relation. A single permittivity is a mean over directions, and the single index and the reflectance follow from the mean electronic permittivity. The principal indices are listed lowest first, and the birefringence is their spread.", "Tensors have x along a and y in the plane of a and b, and a Born tensor is that of the atom at its site's listed position, with a row for each direction of the field.", "The structure's stability wasn't tested in HSE06.", "The values leave out spin–orbit coupling.", "The remaining notes are on the crystal's structure and ground state.", "r²SCAN puts Cu's and Ag's filled d levels too high, so such a compound's gap is typically 0.6 to 1.1 eV too narrow, and can close."], "values": {"electronic_permittivity": 5.36, "refractive_index": 2.32, "principal_refractive_indices": [2.265, 2.312, 2.37], "birefringence": 0.105, "reflectance_below_the_gap": 0.158, "electronic_polarisability_Å3_per_formula_unit": 27.2, "electronic_permittivity_tensor": [[5.62, 0, 0], [0, 5.13, 0], [0, 0, 5.35]], "born_charges_e": [{"site": "Ba", "mean": 2.77, "tensor": [[2.12, 0, 0], [0, 3.0, 0], [0, 0, 3.2]]}, {"site": "Cu", "mean": 0.63, "tensor": [[0.53, -0.08, 0], [-0.05, 0.77, 0], [0, 0, 0.59]]}, {"site": "Hf", "mean": 3.4, "tensor": [[4.18, 0, 0], [0, 2.48, 0], [0, 0, 3.54]]}, {"site": "S", "mean": -1.86, "tensor": [[-1.84, -0.74, 0.35], [-0.55, -1.76, 0.52], [0.27, 0.5, -1.98]]}]}, "structure": {"cell": {"a": 6.151, "b": 7.516, "c": 8.329}, "sites": [["Ba", "2a", 0, 0, 0], ["Cu", "4j", 0, 0.5, 0.1496], ["Hf", "2c", 0, 0, 0.5], ["S", "8k", 0.2227, 0.1786, 0.326]], "relaxed_in": "r²SCAN", "starting_structure": "a calculated one from the Alexandria database"}, "ground_state": {"method": "r²SCAN", "program": "dft", "energy_above_hull_meV_per_atom": 83, "magnetic_order": "none"}, "run_times": {"this_property": ["HSE06 single point (8 atoms, 3×3×3 k-mesh): 8 s on 16 vCPUs (AMD EPYC).", "HSE06 DFPT permittivity and Born charges with their ground state (8 atoms, 3×3×3 k-mesh, further k-points of its own for the field's response): 1.7 min on 16 vCPUs (Intel Xeon).", "Together these used 29 vCPU-minutes."]}}